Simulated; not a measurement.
{"material": "amorphous SiO₂/largely crystalline HfO₂ with an oxide layer of 75% Pr and 25% Zr", "family": "dipole layers between amorphous silica and largely crystalline hafnia", "design": {"dopant": "Zr", "codopant": "Pr", "share": 75}, "added_cations_1e14_per_cm2": {"Pr": 5.44, "Zr": 1.81}, "method": "Learned potentials made this structure. NEP89 quenched the two films, and PET-MAD relaxed them, and then, with every mass set to 25 u, melted the middle of the stack at 5000 K, held it at 3200 K for 4.5 ps, cooled it to 1400 K in 9 ps and then to 100 K, and relaxed it. r²SCAN in our DFT code at 500 eV (PAW, Γ point, dipole correction) then relaxed it for up to 12 steps, towards 0.12 eV/Å. Atoms tagged 0 stayed where the potentials put them, and those tagged 2 moved as one body. The undoped stacks' and crystalline oxides' values were calculated beforehand in our DFT code, with the same PAW files. A threshold shift is the vacuum step of a blank, which is the same stack with a layer of HfO₂, less this stack's. The learned potential is poor for open 4f shells, so it melted La in place of Pr, and only the DFT relaxation tells the two apart. There Pr is trivalent, with its 4f electrons held in the core, so their levels are left out of the gap.", "check_against_measurements": "This method missed its check: for six elements, differences between mean shifts were 0.32 V off, where 0.25 was allowed and predicting no change gives 0.44. That supports a large change's direction, and not its size. The other quantities are unchecked. No measured shift was compared for Pr. No measured shift was compared for Zr.", "limits": "There is no silicon channel, gate metal or fixed charge, and the layer was put at the interface by hand. The potentials have no explicit long-range electrostatics. PET-MAD's energies favour large dipoles more than r²SCAN's do, so it probably exaggerates differences between layers. The slab's free faces can set its gap. The melt's height is fixed by an assumed volume for each oxide, which the added thickness mostly repeats.", "note": "This is one small glass. Its step scatters from glass to glass by 0.6 to 1.2 V, depending on the layer, so only the mean of many is a prediction. A state's shares are as our DFT code divides it among the atoms, and another division would give other shares.", "caution": "Some of these results are doubtful; see the notes after them.", "zero_of_the_shifts": "The blank only adds HfO₂ to HfO₂, which should shift nothing, yet its vacuum step lies 0.26 ± 0.05 V from that of the stack with no layer, for an unknown cause. So the zero of these shifts is unsure by about that much, and those from the blank were mostly more negative than the measured ones.", "threshold_shift_of_all_cells_V": {"mean": -0.411, "standard_error": 0.062, "cells": 128, "mean_from_the_stack_with_no_layer": -0.146}, "r2SCAN": {"vacuum_step_hafnia_less_silica_eV": -1.306, "slab_gap_eV": 4.139, "highest_filled_state_shares": {"O": 0.94, "Si": 0.0, "Hf": 0.02, "Pr": 0.02, "Zr": 0.01}, "lowest_empty_state_shares": {"O": 0.39, "Si": 0.0, "Hf": 0.6, "Pr": 0.01, "Zr": 0.0}, "threshold_shift_V": 0.204, "largest_force_left_eV_per_angstrom": 0.109, "dopants": {"Pr": {"effective_coordination_number": 6.36, "oxygen_bond_angstrom": 2.481, "share_of_its_oxygens_on_Si": 0.39, "share_of_its_oxygens_on_Hf": 0.68}, "Zr": {"effective_coordination_number": 4.99, "oxygen_bond_angstrom": 2.067, "share_of_its_oxygens_on_Si": 0.64, "share_of_its_oxygens_on_Hf": 0.36}}, "Si_O_Si_bridges": 40, "oxygens_on_one_Si": 16, "O_O_bonds": 0}, "structure_from_the_learned_potentials": {"cell_angstrom": [10.5, 10.5, 29.0], "elements": "O Si O Si O O Si Si O Si O Si O O O O Si O O O O Si Si O O O Si O O O O O Si O O O O Si O O O O Si O O Si Si Si O O O Si O O Si O O O O O O Si Si O O O O O Si Si Si Si O O O O O Hf O Hf O Hf O O O O Hf O O O Hf O O O Hf Hf O O O O O Hf O O O Hf O O O O O Hf Hf Hf Hf Hf Hf O O Hf O O O O Hf Hf O Hf O O Hf O Hf O O O O Hf Hf Hf O O O O O O Pr O O O O Pr Pr Zr Pr O O Zr Pr O O O Pr O O", "tags": "110001111000001110101000011001101010100010010100000011001001111111111100121211121111221212211211111221221222122112122122212212122222111122121211111111111111111111111", "positions_angstrom": [[3.63, 7.258, 13.305], [6.746, 2.418, 10.982], [5.775, 4.204, 5.372], [0.482, 7.724, 6.015], [7.397, 4.171, 7.381], [2.772, 3.871, 9.897], [5.59, 10.277, 10.759], [8.785, 9.885, 13.469], [6.562, 3.757, 11.86], [7.151, 4.893, 5.935], [1.87, 5.605, 8.25], [2.647, 4.184, 8.26], [4.549, 8.046, 6.273], [10.038, 4.964, 7.246], [6.784, 2.648, 9.42], [7.703, 5.228, 9.749], [6.589, 6.388, 9.538], [0.224, 9.252, 5.47], [7.523, 7.712, 9.598], [6.677, 8.81, 7.386], [5.599, 1.352, 11.384], [1.114, 0.074, 5.923], [10.056, 5.0, 5.615], [2.691, 8.866, 8.176], [0.391, 0.531, 7.291], [5.866, 8.52, 17.85], [2.698, 4.424, 11.465], [0.072, 7.45, 7.59], [1.223, 1.496, 5.142], [10.186, 6.019, 9.764], [1.365, 8.324, 12.609], [8.544, 4.627, 5.111], [2.952, 9.241, 9.718], [0.797, 4.043, 5.135], [1.643, 10.034, 10.198], [3.434, 2.932, 5.426], [6.844, 10.188, 9.709], [5.918, 7.465, 6.904], [4.088, 4.281, 7.525], [10.306, 6.548, 5.133], [6.934, 3.063, 14.682], [8.363, 1.619, 7.476], [0.286, 5.98, 8.271], [9.693, 3.55, 10.119], [2.669, 10.062, 5.976], [9.136, 5.03, 10.504], [9.507, 0.617, 8.099], [7.537, 9.067, 8.731], [5.611, 6.534, 8.196], [2.092, 7.518, 5.963], [8.942, 9.605, 8.203], [4.738, 3.371, 6.329], [2.055, 5.897, 11.582], [9.841, 1.06, 9.596], [7.131, 2.637, 7.866], [1.788, 3.089, 7.388], [9.021, 5.077, 12.11], [5.706, 2.26, 7.099], [6.842, 6.506, 5.967], [7.468, 0.144, 14.072], [4.276, 10.171, 9.833], [9.587, 2.091, 10.775], [5.647, 5.108, 12.064], [8.164, 1.908, 11.526], [4.192, 4.457, 12.121], [5.636, 9.402, 12.079], [9.225, 9.835, 11.928], [3.193, 7.988, 10.708], [2.575, 7.359, 12.092], [6.061, 7.187, 16.956], [1.808, 2.898, 5.751], [3.081, 8.616, 6.61], [10.43, 5.87, 17.756], [1.964, 9.036, 23.885], [3.494, 6.866, 18.944], [5.464, 9.034, 23.881], [0.536, 2.903, 17.894], [0.114, 6.336, 19.694], [2.036, 0.548, 13.22], [3.715, 2.636, 23.448], [2.236, 2.757, 19.836], [3.81, 1.59, 19.747], [0.134, 1.71, 11.913], [4.757, 6.761, 16.1], [3.717, 4.106, 22.057], [7.217, 4.104, 22.066], [4.928, 10.234, 17.267], [1.973, 6.593, 23.83], [3.546, 1.304, 17.727], [0.214, 4.108, 22.069], [7.214, 2.632, 23.452], [4.202, 2.828, 15.559], [8.977, 9.209, 16.953], [8.964, 6.592, 23.837], [3.022, 8.758, 19.337], [2.552, 2.875, 16.728], [4.967, 3.131, 19.394], [8.901, 5.209, 20.195], [8.824, 7.694, 19.526], [1.968, 3.784, 23.877], [7.218, 1.379, 21.866], [0.958, 2.286, 13.687], [3.723, 6.634, 21.871], [0.207, 1.382, 21.871], [3.04, 9.082, 17.435], [5.467, 5.223, 22.354], [0.212, 9.354, 22.072], [7.217, 6.632, 21.875], [7.147, 7.519, 15.82], [3.713, 9.354, 22.065], [8.962, 3.783, 23.885], [9.227, 7.6, 15.679], [3.696, 4.891, 19.615], [3.716, 7.885, 23.458], [10.083, 4.211, 16.637], [0.214, 7.887, 23.465], [8.964, 5.224, 22.361], [3.499, 4.497, 17.681], [5.466, 1.34, 23.817], [7.215, 7.884, 23.462], [3.713, 1.379, 21.866], [9.739, 3.109, 14.568], [7.217, 9.351, 22.067], [5.466, 6.59, 23.831], [0.589, 1.529, 19.511], [0.213, 2.636, 23.455], [10.074, 0.096, 14.264], [5.466, 10.468, 22.348], [0.217, 6.635, 21.88], [8.962, 9.035, 23.889], [1.963, 10.471, 22.354], [5.462, 3.782, 23.878], [7.342, 6.342, 19.775], [0.736, 7.844, 15.746], [1.482, 4.407, 15.818], [6.686, 5.973, 17.885], [1.963, 1.344, 23.822], [8.963, 10.471, 22.355], [9.841, 9.336, 18.742], [1.968, 5.224, 22.355], [6.339, 1.089, 16.815], [8.961, 1.341, 23.828], [0.513, 0.268, 17.964], [4.609, 10.164, 19.526], [4.495, 10.012, 15.292], [0.978, 8.153, 19.282], [5.989, 3.506, 17.063], [1.942, 3.5, 12.542], [9.374, 0.268, 20.021], [6.388, 5.702, 13.373], [8.986, 5.558, 15.31], [2.522, 6.474, 16.604], [8.615, 1.157, 16.042], [8.171, 4.409, 13.846], [1.867, 9.85, 15.312], [8.709, 8.324, 13.951], [5.529, 5.526, 20.283], [0.743, 10.102, 11.916], [5.326, 1.431, 14.072], [1.785, 5.346, 20.24], [8.369, 3.233, 17.111], [1.528, 1.648, 15.523], [5.689, 8.026, 13.91], [5.643, 6.184, 10.843], [2.024, 0.099, 20.19]]}, "structure_after_r2SCAN": {"cell_angstrom": [10.5, 10.5, 29.0], "elements": "O Si O Si O O Si Si O Si O Si O O O O Si O O O O Si Si O O O Si O O O O O Si O O O O Si O O O O Si O O Si Si Si O O O Si O O Si O O O O O O Si Si O O O O O Si Si Si Si O O O O O Hf O Hf O Hf O O O O Hf O O O Hf O O O Hf Hf O O O O O Hf O O O Hf O O O O O Hf Hf Hf Hf Hf Hf O O Hf O O O O Hf Hf O Hf O O Hf O Hf O O O O Hf Hf Hf O O O O O O Pr O O O O Pr Pr Zr Pr O O Zr Pr O O O Pr O O", "tags": "110001111000001110101000011001101010100010010100000011001001111111111100121211121111221212211211111221221222122112122122212212122222111122121211111111111111111111111", "positions_angstrom": [[3.354, 7.345, 13.361], [6.709, 2.382, 10.95], [5.775, 4.204, 5.372], [0.482, 7.724, 6.015], [7.397, 4.171, 7.381], [2.758, 3.862, 9.874], [5.545, 10.262, 10.711], [8.679, 9.564, 13.206], [6.471, 3.753, 11.719], [7.151, 4.893, 5.935], [1.87, 5.605, 8.25], [2.647, 4.184, 8.26], [4.549, 8.046, 6.273], [10.038, 4.964, 7.246], [6.783, 2.595, 9.401], [7.672, 5.221, 9.709], [6.586, 6.4, 9.532], [0.224, 9.252, 5.47], [7.525, 7.714, 9.597], [6.677, 8.81, 7.386], [5.564, 1.327, 11.344], [1.114, 0.074, 5.923], [10.056, 5.0, 5.615], [2.691, 8.866, 8.176], [0.391, 0.531, 7.291], [5.77, 7.903, 17.752], [2.623, 4.44, 11.42], [0.072, 7.45, 7.59], [1.223, 1.496, 5.142], [10.16, 6.013, 9.752], [1.194, 8.352, 12.463], [8.544, 4.627, 5.111], [2.919, 9.269, 9.705], [0.797, 4.043, 5.135], [1.616, 10.089, 10.117], [3.434, 2.932, 5.426], [6.82, 10.177, 9.701], [5.918, 7.465, 6.904], [4.088, 4.281, 7.525], [10.306, 6.548, 5.133], [6.712, 2.774, 14.403], [8.363, 1.619, 7.476], [0.286, 5.98, 8.271], [9.659, 3.528, 10.016], [2.669, 10.062, 5.976], [9.108, 5.002, 10.454], [9.507, 0.617, 8.099], [7.537, 9.067, 8.731], [5.611, 6.534, 8.196], [2.092, 7.518, 5.963], [8.942, 9.605, 8.203], [4.738, 3.371, 6.329], [1.958, 5.911, 11.515], [9.808, 1.037, 9.624], [7.131, 2.637, 7.866], [1.788, 3.089, 7.388], [8.971, 4.952, 12.048], [5.706, 2.26, 7.099], [6.842, 6.506, 5.967], [7.432, -0.16, 13.921], [4.252, 10.184, 9.768], [9.56, 2.12, 10.772], [5.587, 5.081, 11.998], [8.137, 1.98, 11.561], [4.104, 4.548, 12.079], [5.504, 9.421, 12.049], [9.09, 9.763, 11.672], [3.148, 8.018, 10.705], [2.428, 7.381, 12.034], [5.959, 6.707, 16.655], [1.808, 2.898, 5.751], [3.081, 8.616, 6.61], [10.484, 5.453, 17.382], [1.732, 8.63, 23.483], [3.197, 6.405, 18.507], [5.232, 8.628, 23.479], [0.243, 2.492, 17.591], [-0.082, 5.917, 19.301], [2.015, 0.509, 13.036], [3.483, 2.231, 23.045], [2.146, 2.332, 19.131], [3.699, 1.127, 19.38], [0.069, 1.745, 11.942], [4.659, 6.429, 15.758], [3.485, 3.7, 21.654], [6.985, 3.699, 21.663], [4.931, 9.722, 17.041], [1.741, 6.187, 23.428], [3.568, 0.773, 17.389], [-0.018, 3.703, 21.667], [6.982, 2.226, 23.05], [3.96, 2.312, 15.316], [8.904, 8.823, 16.59], [8.732, 6.186, 23.435], [2.821, 8.304, 18.955], [2.378, 2.319, 16.636], [4.827, 2.69, 19.06], [8.664, 4.842, 19.786], [8.638, 7.271, 19.101], [1.736, 3.379, 23.475], [6.987, 0.974, 21.464], [1.04, 2.264, 13.731], [3.491, 6.229, 21.469], [-0.025, 0.977, 21.469], [2.923, 8.663, 17.082], [5.235, 4.818, 21.951], [-0.02, 8.949, 21.67], [6.986, 6.227, 21.473], [7.059, 7.229, 15.606], [3.481, 8.948, 21.663], [8.731, 3.378, 23.483], [9.137, 7.285, 15.245], [3.474, 4.457, 19.199], [3.484, 7.48, 23.056], [9.896, 3.82, 16.321], [-0.018, 7.482, 23.063], [8.733, 4.819, 21.959], [3.356, 4.079, 17.271], [5.234, 0.935, 23.415], [6.983, 7.479, 23.059], [3.482, 0.974, 21.464], [9.59, 2.752, 14.394], [6.985, 8.946, 21.665], [5.234, 6.184, 23.429], [0.352, 1.133, 19.175], [-0.019, 2.231, 23.053], [10.015, -0.419, 14.037], [5.234, 10.062, 21.946], [-0.015, 6.229, 21.478], [8.731, 8.63, 23.487], [1.731, 10.066, 21.952], [5.23, 3.377, 23.476], [7.088, 5.99, 19.356], [0.635, 7.411, 15.337], [1.347, 3.763, 15.387], [6.536, 5.397, 17.47], [1.731, 0.939, 23.42], [8.731, 10.066, 21.953], [9.65, 8.912, 18.423], [1.736, 4.819, 21.953], [6.319, 0.589, 16.602], [8.729, 0.936, 23.426], [0.251, -0.08, 17.655], [4.485, 9.691, 19.26], [4.512, 9.558, 15.072], [0.785, 7.766, 18.969], [5.836, 2.996, 16.783], [1.889, 3.484, 12.449], [9.124, -0.16, 19.683], [6.329, 5.562, 13.331], [8.854, 5.245, 15.067], [2.415, 6.007, 16.149], [8.669, 0.731, 15.837], [8.019, 4.059, 13.64], [1.884, 9.378, 14.823], [8.454, 7.971, 13.525], [5.292, 5.139, 19.877], [0.599, 10.169, 11.768], [5.235, 1.002, 13.885], [1.564, 4.873, 19.867], [8.201, 2.883, 16.798], [1.34, 1.127, 15.42], [5.655, 7.826, 13.75], [5.641, 6.234, 10.848], [1.835, -0.27, 19.801]]}, "notes_on_the_results": {"known_limit": "Where our DFT code holds a lanthanide's 4f shell in the core, it uses pslibrary's PAW files with an added f projector. That projector was set by agreement with VASP, so a repeat in VASP isn't wholly independent. "}, "run_times": ["melt and quench of 2 cells with the learned potential PET-MAD, 64 runs (165 atoms): 2,134 to 5,197 s each on 4 vCPUs (AMD EPYC, Intel Xeon).", "r²SCAN relaxation in our DFT code, 128 runs (165 atoms): 143 to 984 s each on 16 vCPUs (AMD EPYC, Intel Xeon).", "HSE06 single point in our DFT code, 4 runs (165 atoms): 661 to 1,002 s each on 16 vCPUs (AMD EPYC, Intel Xeon)."]}